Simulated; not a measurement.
{"fragment": "BH2", "formula": "BH2", "face": "Ru(10-15)", "about": "Part of a network of reactions for the thermal atomic layer deposition of Ru on itself. The slab was cut from the crystal at rev-vdW-DF2's lattice (a = 2.711, c = 4.276 Å), and is 7.2 Å thick, with its lowest 50% of atoms held. It has narrow (0001) terraces, between steps of both close-packed sorts. In rev-vdW-DF2's tests of this slab with Cl, CO and an adatom, a finer k-mesh than the energies' moved an energy of adsorption by up to 0.01 eV (0.6%), a wider cell (where the site was the same) by 0.01 eV (0.6%), and more held layers by 0.13 eV (7.0%), where the percentages are of those energies' mean size.", "method": "Plane-wave PAW DFT. rev-vdW-DF2 made the structures and vibrations, from starts that learned potentials proposed, and r²SCAN+rVV10, optB88-vdW and RPBE are single points on those structures. optB88-vdW is close kin to rev-vdW-DF2, so their agreement shows little, and RPBE has no dispersion, so it binds large fragments too weakly. A star marks what is adsorbed. Each fragment is alone in its cell on a clean face, where a film that grows is crowded and rough. Energies are electronic, with no zero-point energy unless they say so. The slab is Ru80, with its lowest 40 atoms held, in a cell of 1.35 nm² by 22.5 Å, with a dipole correction. Its k-mesh is 2×2 shifted for structures and 3×3 for energies, which are extrapolated from a Gaussian smearing of 0.2 eV. Each energy had a search for lower electronic states. rev-vdW-DF2's also tested for a magnet, and the other methods have spin only where it found one. Free molecules and solids were relaxed in rev-vdW-DF2 too, in cells and meshes of their own, and each method has one cutoff for them and the slab. Atoms count as bonded within 1.22 times the sum of their covalent radii plus 0.1 Å, and hollows of different stacking aren't told apart. Wavenumbers are with the slab held still, so by the reduced mass the stretch of a bond to one of its atoms is too low, by up to about half where that atom is much the lighter.", "search": "The learned potential PET-MAD relaxed 32 starts, which were made by docking it at random sites. It then tried 16 changes to the lowest. Another learned potential relaxed 96 more starts. DFT relaxed 5 of the proposed structures.", "known_errors": ["Against 9 binding energies of H, O and small molecules on Ru, Rh and Ir, derived from measurements, the mean absolute error was 0.33 eV (29% of the mean size) in rev-vdW-DF2, 0.49 (43%) in r²SCAN+rVV10, 0.33 (29%) in optB88-vdW and 0.29 (25%) in RPBE. In rev-vdW-DF2, all of them were too strong. RPBE's error is mostly that of NH₃ and two alkanes, which it binds too weakly or not at all. In rev-vdW-DF2, 7 differences between them of over 0.2 eV (0.61 on average) were 25% off, and 100% had the right sign. So rev-vdW-DF2 missed our pass mark (0.2 eV and 25%, with differences under 50% off and 85% right in sign). Trends between faces are barely tested. No measured case had a halogen, a precursor or a large ligand, or was on Mo or a compound.", "A random 75 early fragments were searched again, about three times as hard and from another seed. In rev-vdW-DF2 that found a state over 0.1 eV lower (3% of a mean formation energy) in 6 of them, by at most 0.8 eV. The larger ones among them had had about 50 to 65 starts on PET-MAD, where later ones have 112."], "formation_energy_eV": {"reaction": "BH3(g) → BH2* + 0.5 H2(g)", "rev-vdW-DF2": -2.71, "r²SCAN+rVV10": -2.93, "optB88-vdW": -2.46, "RPBE": -2.2, "range": "0.73 eV, 28% of their mean size (0.47 eV without RPBE)", "signs": "agree"}, "in_rev-vdW-DF2": {"bonded": "B to 5 Ru; H to 1 Ru", "bonds_to_the_slab_Å": {"B1–Ru(s)": [2.15, 2.15, 2.38, 2.52, 2.52], "H2–Ru(s)": [1.89]}, "own_bonds_Å": {"B1–H2": 1.33, "B1–H3": 1.35}, "bader_charge_e": -0.3, "bader_charges_e": {"B1": 0.58, "H2": -0.44, "H3": -0.44}, "work_function_eV": {"clean": 4.87, "with_it": 4.88}, "d_band_centre_of_the_bonded_atoms_when_clean_eV": -1.45, "largest_move_of_a_slab_atom_Å": 0.13, "wavenumbers_cm-1": "273 347 479 484 565 714 1123 1537 1696", "poses_and_their_eV_above_it_on_the_structures_mesh": [["B to 5 Ru; H to 1 Ru", 0.0], ["B to 4 Ru; H to 1 Ru (×2)", 0.08], ["B to 4 Ru; H to 1 Ru (×2)", 0.16], ["B to 4 Ru; H to 2 Ru", 0.19], ["B to 5 Ru; H to 1 Ru (×2)", 0.41]], "structure_Å": "B1 0.00 0.00 0.08; H2 -1.09 -0.12 0.83; H3 1.02 0.11 0.96; Ru(s) -0.23 1.39 -1.54; Ru(s) 0.07 -1.41 -1.54; Ru(s) -2.25 -0.24 -0.66; Ru(s) 1.96 1.56 -0.12; Ru(s) 2.25 -1.11 -0.12"}, "run_times": ["a search for a fragment's poses with the learned potential PET-MAD (83 atoms): 115 s on 16 vCPUs (Intel Xeon).", "relaxations with a learned potential, and not DFT (83 atoms): 9 s on one shared H100.", "rev-vdW-DF2 relaxation of a slab, 6 runs (80 to 83 atoms): 45 to 257 s each on 16 vCPUs (AMD EPYC, Intel Xeon).", "rev-vdW-DF2 single point on a slab, with a search for lower electronic states, 4 runs (80 to 83 atoms): 29 to 557 s each on 16 vCPUs (AMD EPYC).", "r²SCAN+rVV10 single point on a slab, with a search for lower electronic states, 2 runs (80 to 83 atoms): 156 to 584 s each on 16 vCPUs (AMD EPYC, Intel Xeon).", "optB88-vdW single point on a slab, with a search for lower electronic states, 2 runs (80 to 83 atoms): 54 to 104 s each on 16 vCPUs (AMD EPYC, Intel Xeon).", "RPBE single point on a slab, with a search for lower electronic states, 2 runs (80 to 83 atoms): 37 to 47 s each on 16 vCPUs (AMD EPYC).", "rev-vdW-DF2 force constants of an adsorbate by finite differences in the DFT code (83 atoms): 438 s on 16 vCPUs (AMD EPYC)."]}